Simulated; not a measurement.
{"material": "amorphous SiO₂/largely crystalline HfO₂ with an oxide layer of 50% Nb and 50% Ti", "family": "dipole layers between amorphous silica and largely crystalline hafnia", "design": {"dopant": "Nb", "codopant": "Ti", "share": 50}, "added_cations_1e14_per_cm2": {"Nb": 3.63, "Ti": 3.63}, "method": "Learned potentials made this structure. NEP89 quenched the two films, and PET-MAD relaxed them, and then, with every mass set to 25 u, melted the middle of the stack at 5000 K, held it at 3200 K for 4.5 ps, cooled it to 1400 K in 9 ps and then to 100 K, and relaxed it. r²SCAN at 500 eV (PAW, Γ point, dipole correction) then relaxed it for up to 12 steps, towards 0.12 eV/Å. Atoms tagged 0 stayed where the potentials put them, and those tagged 2 moved as one body. The undoped stacks' and crystalline oxides' values were calculated beforehand in the DFT code, with the same PAW files. A threshold shift is the vacuum step of a blank, which is the same stack with a layer of HfO₂, less this stack's.", "check_against_measurements": "This method missed its check: for six elements, differences between mean shifts were 0.32 V off, where 0.25 was allowed and predicting no change gives 0.44. That supports a large change's direction, and not its size. The other quantities are unchecked. No measured shift was compared for Nb. Measured with Ti alone, in other stacks: about +0.25 V for 1 nm of its oxide (Maeng et al., Applied Physics Letters 96, 082905, 2010).", "limits": "There is no silicon channel, gate metal or fixed charge, and the layer was put at the interface by hand. The potentials have no explicit long-range electrostatics. PET-MAD's energies favour large dipoles more than r²SCAN's do, so it probably exaggerates differences between layers. The slab's free faces can set its gap. The melt's height is fixed by an assumed volume for each oxide, which the added thickness mostly repeats.", "note": "This is one small glass. Its step scatters from glass to glass by 0.6 to 1.2 V, depending on the layer, so only the mean of many is a prediction. A state's shares are as the DFT code divides it among the atoms, and another division would give other shares.", "zero_of_the_shifts": "The blank only adds HfO₂ to HfO₂, which should shift nothing, yet its vacuum step lies 0.26 ± 0.05 V from that of the stack with no layer, for an unknown cause. So the zero of these shifts is unsure by about that much, and those from the blank were mostly more negative than the measured ones. This layer's mean shift is negative from the blank and positive from the stack with no layer, so the calculation doesn't show which way it moves a threshold.", "threshold_shift_of_all_cells_V": {"mean": -0.101, "standard_error": 0.06, "cells": 127, "mean_from_the_stack_with_no_layer": 0.162}, "r2SCAN": {"vacuum_step_hafnia_less_silica_eV": -0.592, "slab_gap_eV": 2.691, "highest_filled_state_shares": {"O": 0.96, "Si": 0.0, "Hf": 0.04, "Ti": 0.0, "Nb": 0.0}, "lowest_empty_state_shares": {"O": 0.32, "Si": 0.01, "Hf": 0.03, "Ti": 0.15, "Nb": 0.49}, "threshold_shift_V": -0.797, "largest_force_left_eV_per_angstrom": 0.083, "dopants": {"Nb": {"effective_coordination_number": 4.65, "oxygen_bond_angstrom": 1.919, "share_of_its_oxygens_on_Si": 0.32, "share_of_its_oxygens_on_Hf": 0.58}, "Ti": {"effective_coordination_number": 4.16, "oxygen_bond_angstrom": 1.838, "share_of_its_oxygens_on_Si": 0.25, "share_of_its_oxygens_on_Hf": 0.56}}, "Si_O_Si_bridges": 40, "oxygens_on_one_Si": 16, "O_O_bonds": 0}, "structure_from_the_learned_potentials": {"cell_angstrom": [10.5, 10.5, 29.0], "elements": "O O O Si O O Si Si O O O O O O Si O O Si Si O O O Si O O Si Si Si Si O O O Si Si O O O O O O O O O Si O Si O O O O O O Si Si Si O Si O Si O Si O O Si O Si Si O O O O O O O Hf O O O Hf O O O Hf O O O O Hf Hf Hf O Hf Hf Hf O Hf Hf O Hf O Hf Hf O O O Hf Hf O O O O O Hf O O O Hf O O O Hf Hf O Hf O Hf Hf O O O O O O O O O Hf O O O O O O O Ti O O O O Nb O O O Nb O O Ti Nb O O O O Ti Nb O Ti O O O O", "tags": "00101011101100111000011000001111010101111000110011001100011111110000110021212221121112122211212111211121221221111212221222212111111222112222121211111111111111111111111111", "positions_angstrom": [[1.993, 1.491, 8.764], [4.124, 2.274, 7.367], [2.359, 5.583, 15.21], [9.264, 4.665, 5.843], [8.628, 9.095, 10.105], [5.684, 2.677, 5.336], [4.706, 9.572, 9.367], [5.111, 3.763, 12.423], [8.085, 1.057, 10.143], [8.797, 4.752, 7.398], [4.492, 7.362, 12.163], [2.666, 6.034, 10.594], [2.145, 7.383, 7.828], [10.11, 0.345, 8.52], [6.361, 5.626, 10.348], [0.885, 8.681, 15.842], [3.502, 3.598, 9.594], [0.971, 0.713, 7.757], [4.201, 2.12, 5.762], [4.209, 0.537, 5.4], [8.827, 8.846, 5.853], [5.26, 2.283, 11.804], [8.66, 10.404, 9.123], [0.707, 1.694, 6.474], [6.186, 9.282, 5.832], [2.077, 8.446, 6.595], [9.853, 7.606, 6.163], [4.667, 9.713, 6.22], [4.201, 1.077, 11.682], [5.027, 6.324, 9.805], [0.496, 5.603, 9.147], [6.726, 4.566, 9.19], [0.854, 7.152, 8.792], [10.346, 4.508, 10.102], [7.365, 2.613, 7.467], [6.082, 4.854, 11.74], [4.688, 10.034, 7.809], [3.581, 8.496, 9.89], [10.413, 6.194, 14.532], [0.666, 8.01, 10.139], [4.517, 0.384, 10.275], [10.065, 7.369, 7.789], [2.804, 2.816, 5.189], [7.881, 3.848, 8.384], [6.116, 8.877, 9.688], [8.439, 1.444, 11.684], [1.689, 9.894, 7.199], [1.978, 3.761, 7.466], [1.201, 3.804, 10.732], [1.591, 7.725, 12.596], [3.549, 8.567, 5.919], [7.71, 10.076, 7.856], [3.894, 7.1, 10.662], [2.715, 4.404, 10.78], [2.926, 2.761, 8.334], [8.186, 3.61, 5.17], [1.425, 3.113, 6.08], [7.469, 6.781, 10.576], [0.523, 8.506, 11.682], [0.829, 10.11, 11.564], [7.274, 8.396, 10.7], [8.207, 0.352, 12.812], [4.298, 0.13, 13.007], [9.912, 9.171, 16.257], [9.304, 6.249, 5.426], [7.235, 2.443, 5.844], [7.643, 9.903, 6.245], [7.726, 0.898, 5.554], [9.172, 3.565, 9.454], [4.344, 4.846, 20.143], [0.268, 4.088, 5.51], [0.856, 7.983, 5.611], [8.264, 4.8, 23.778], [2.106, 2.964, 16.134], [1.72, 3.047, 23.402], [5.461, 1.784, 16.363], [8.262, 1.3, 23.773], [0.249, 10.048, 22.016], [9.635, 8.297, 22.303], [1.444, 4.461, 18.673], [0.474, 3.364, 13.709], [0.247, 3.049, 22.014], [2.166, 1.326, 17.475], [2.688, 1.676, 11.681], [7.179, 0.086, 17.693], [2.972, 10.055, 21.818], [7.072, 8.08, 19.778], [1.721, 10.048, 23.404], [1.721, 6.546, 23.397], [6.972, 6.547, 23.405], [5.842, 9.469, 15.067], [10.093, 4.054, 18.322], [4.387, 8.3, 22.3], [0.035, 10.04, 19.66], [3.015, 8.3, 23.77], [6.104, 9.859, 19.812], [5.289, 6.656, 19.536], [4.862, 4.147, 16.943], [6.968, 3.047, 23.402], [9.736, 9.806, 17.751], [7.238, 3.165, 20.021], [1.578, 7.273, 14.532], [0.572, 1.299, 23.83], [1.704, 10.427, 18.804], [3.015, 4.797, 23.768], [9.635, 1.298, 22.302], [8.279, 9.106, 13.75], [5.824, 8.302, 23.83], [5.497, 3.047, 22.012], [6.27, 1.408, 20.075], [9.618, 1.153, 20.186], [9.156, 5.993, 17.849], [8.808, 1.253, 17.077], [2.974, 6.549, 21.814], [4.633, 8.413, 20.248], [5.499, 6.55, 22.015], [4.382, 1.297, 22.302], [0.574, 4.801, 23.828], [9.784, 8.187, 20.152], [8.223, 10.048, 21.819], [6.97, 10.048, 23.402], [9.633, 4.798, 22.303], [8.265, 8.298, 23.776], [3.372, 4.226, 18.534], [0.574, 8.295, 23.828], [8.494, 6.619, 19.657], [8.819, 5.975, 15.744], [8.211, 2.873, 18.325], [10.005, 1.971, 11.796], [0.104, 1.99, 17.61], [6.841, 5.199, 19.746], [8.222, 6.548, 21.82], [0.249, 6.547, 22.008], [5.823, 4.798, 23.827], [10.115, 4.356, 16.292], [9.376, 4.731, 20.143], [4.386, 4.798, 22.298], [5.821, 1.297, 23.828], [2.968, 3.044, 21.815], [3.014, 1.3, 23.778], [1.573, 0.492, 14.0], [8.219, 3.052, 21.818], [4.794, 9.934, 18.276], [5.501, 10.049, 22.009], [5.173, 6.017, 16.65], [6.814, 8.799, 12.218], [3.375, 8.491, 14.468], [3.388, 2.252, 18.605], [7.83, 2.862, 12.212], [5.543, 10.481, 16.695], [7.155, 7.342, 14.138], [9.643, 5.094, 11.481], [3.878, 6.224, 18.013], [6.298, 3.388, 15.662], [6.167, 7.043, 17.687], [9.646, 8.397, 12.584], [3.163, 10.264, 14.421], [5.39, 7.893, 13.785], [5.442, 3.642, 14.015], [3.421, 0.266, 16.162], [3.563, 4.228, 12.166], [9.252, 10.42, 15.386], [1.106, 1.175, 12.364], [9.313, 3.892, 12.884], [8.842, 8.038, 15.805], [1.186, 4.187, 15.267], [4.884, 6.52, 14.887], [7.865, 2.361, 15.661], [6.947, 5.105, 16.185], [8.305, 4.678, 14.137]]}, "structure_after_r2SCAN": {"cell_angstrom": [10.5, 10.5, 29.0], "elements": "O O O Si O O Si Si O O O O O O Si O O Si Si O O O Si O O Si Si Si Si O O O Si Si O O O O O O O O O Si O Si O O O O O O Si Si Si O Si O Si O Si O O Si O Si Si O O O O O O O Hf O O O Hf O O O Hf O O O O Hf Hf Hf O Hf Hf Hf O Hf Hf O Hf O Hf Hf O O O Hf Hf O O O O O Hf O O O Hf O O O Hf Hf O Hf O Hf Hf O O O O O O O O O Hf O O O O O O O Ti O O O O Nb O O O Nb O O Ti Nb O O O O Ti Nb O Ti O O O O", "tags": "00101011101100111000011000001111010101111000110011001100011111110000110021212221121112122211212111211121221221111212221222212111111222112222121211111111111111111111111111", "positions_angstrom": [[1.993, 1.491, 8.764], [4.124, 2.274, 7.367], [2.568, 5.53, 14.941], [9.264, 4.665, 5.843], [8.661, 9.082, 10.071], [5.684, 2.677, 5.336], [4.703, 9.57, 9.361], [5.191, 3.76, 12.357], [8.075, 1.05, 10.11], [8.797, 4.752, 7.398], [4.604, 7.304, 12.072], [2.682, 6.008, 10.618], [2.145, 7.383, 7.828], [10.11, 0.345, 8.52], [6.341, 5.624, 10.251], [1.174, 8.666, 15.613], [3.52, 3.595, 9.585], [0.971, 0.713, 7.757], [4.201, 2.12, 5.762], [4.209, 0.537, 5.4], [8.827, 8.846, 5.853], [5.317, 2.307, 11.668], [8.665, 10.402, 9.111], [0.707, 1.694, 6.474], [6.186, 9.282, 5.832], [2.077, 8.446, 6.595], [9.853, 7.606, 6.163], [4.667, 9.713, 6.22], [4.237, 1.116, 11.617], [5.006, 6.312, 9.696], [0.525, 5.603, 9.137], [6.679, 4.516, 9.14], [0.854, 7.152, 8.792], [10.37, 4.505, 10.074], [7.365, 2.613, 7.467], [6.106, 4.9, 11.672], [4.688, 10.034, 7.809], [3.588, 8.488, 9.876], [10.597, 6.17, 14.235], [0.699, 8.043, 10.113], [4.479, 0.408, 10.209], [10.065, 7.369, 7.789], [2.804, 2.816, 5.189], [7.881, 3.848, 8.384], [6.121, 8.908, 9.714], [8.364, 1.409, 11.67], [1.689, 9.894, 7.199], [1.978, 3.761, 7.466], [1.215, 3.78, 10.712], [1.823, 7.956, 12.476], [3.549, 8.567, 5.919], [7.71, 10.076, 7.856], [3.912, 7.079, 10.619], [2.745, 4.375, 10.79], [2.926, 2.761, 8.334], [8.186, 3.61, 5.17], [1.425, 3.113, 6.08], [7.497, 6.743, 10.377], [0.643, 8.654, 11.619], [0.915, 10.251, 11.459], [7.321, 8.34, 10.619], [8.028, 0.321, 12.764], [4.386, 0.134, 12.906], [10.202, 9.17, 16.028], [9.304, 6.249, 5.426], [7.235, 2.443, 5.844], [7.643, 9.903, 6.245], [7.726, 0.898, 5.554], [9.181, 3.57, 9.442], [4.498, 4.767, 19.831], [0.268, 4.088, 5.51], [0.856, 7.983, 5.611], [8.391, 4.731, 23.456], [2.414, 2.995, 15.983], [1.847, 2.978, 23.08], [5.796, 1.719, 16.148], [8.388, 1.232, 23.451], [0.375, 9.979, 21.694], [9.762, 8.228, 21.981], [1.642, 4.494, 18.386], [0.68, 3.224, 13.519], [0.373, 2.98, 21.692], [2.404, 1.272, 17.239], [2.749, 1.757, 11.682], [7.42, -0.035, 17.496], [3.098, 9.986, 21.496], [7.224, 8.027, 19.573], [1.847, 9.979, 23.082], [1.848, 6.478, 23.075], [7.098, 6.479, 23.083], [6.22, 9.352, 14.828], [10.31, 4.049, 18.047], [4.513, 8.231, 21.978], [0.327, 9.935, 19.442], [3.142, 8.231, 23.448], [6.28, 9.79, 19.535], [5.439, 6.595, 19.281], [5.168, 4.039, 16.757], [7.094, 2.978, 23.08], [10.03, 9.781, 17.518], [7.329, 3.116, 19.722], [1.778, 7.22, 14.321], [0.698, 1.23, 23.508], [1.965, 10.359, 18.532], [3.142, 4.728, 23.446], [9.761, 1.229, 21.98], [8.372, 9.093, 13.734], [5.95, 8.233, 23.508], [5.623, 2.978, 21.69], [6.398, 1.348, 19.772], [9.81, 1.025, 19.83], [9.39, 5.986, 17.552], [9.073, 1.186, 16.972], [3.1, 6.481, 21.492], [4.764, 8.359, 19.922], [5.626, 6.481, 21.694], [4.509, 1.228, 21.98], [0.7, 4.732, 23.506], [9.946, 8.12, 19.837], [8.349, 9.98, 21.497], [7.096, 9.979, 23.08], [9.759, 4.73, 21.981], [8.392, 8.229, 23.454], [3.558, 4.167, 18.197], [0.7, 8.226, 23.506], [8.632, 6.573, 19.331], [9.001, 5.987, 15.48], [8.409, 2.818, 18.092], [9.943, 1.894, 11.87], [0.367, 1.993, 17.371], [7.0, 5.139, 19.465], [8.348, 6.479, 21.498], [0.376, 6.479, 21.686], [5.949, 4.729, 23.505], [10.354, 4.339, 16.015], [9.557, 4.718, 19.837], [4.512, 4.729, 21.976], [5.947, 1.229, 23.506], [3.094, 2.975, 21.493], [3.14, 1.231, 23.456], [1.674, 0.464, 13.948], [8.345, 2.983, 21.496], [5.008, 9.835, 17.95], [5.628, 9.98, 21.687], [5.485, 5.892, 16.447], [6.938, 8.598, 12.181], [3.69, 8.361, 14.396], [3.578, 2.195, 18.395], [7.843, 2.89, 12.102], [5.829, 10.409, 16.435], [7.444, 7.178, 14.083], [9.685, 5.079, 11.46], [4.107, 6.154, 17.699], [6.665, 3.31, 15.45], [6.438, 6.976, 17.485], [9.806, 8.505, 12.548], [3.265, 10.131, 14.265], [5.616, 7.732, 13.657], [5.624, 3.568, 13.905], [3.699, 0.262, 15.893], [3.621, 4.215, 12.164], [9.518, 10.406, 15.176], [1.175, 1.269, 12.402], [9.433, 3.774, 12.782], [9.116, 8.045, 15.625], [1.43, 4.118, 15.048], [5.156, 6.281, 14.656], [8.199, 2.239, 15.466], [7.254, 4.99, 16.128], [8.392, 4.478, 14.074]]}, "run_times": ["melt and quench of 2 cells with the learned potential PET-MAD, 64 runs (170 atoms): 3,146 to 6,176 s each on 4 vCPUs (AMD EPYC, Intel Xeon).", "r²SCAN relaxation, 128 runs (170 atoms): 121 to 944 s each on 16 vCPUs (AMD EPYC, Intel Xeon).", "HSE06 single point, 4 runs (170 atoms): 525 to 1,645 s each on 16 vCPUs (AMD EPYC, Intel Xeon)."]}